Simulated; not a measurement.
{"formula": "Rb2Ga2P2S9", "space_group": "Pmn2_1", "property": "band gap under pressure", "method": {"name": "r²SCAN+rVV10, from cells of slightly less and more volume with the shape and atoms relaxed, at 0 K", "program": "dft", "known_error": "In our tests of r²SCAN on nine mostly stiff crystals without moments, the gap's dE/d ln V was on average 1.0 eV from the measured one and its dE/dP 7 meV per GPa, though a soft crystal's error per GPa can be many times that."}, "notes": ["The remaining notes are on the crystal's structure and ground state.", "The gap in r²SCAN+rVV10 is typically 20 to 30% too narrow, by our tests."], "values": {"gap_slope_with_pressure_meV_per_GPa": -105, "gap_slope_with_log_volume_eV": 1.84, "least_direct_gap_slope_with_log_volume_eV": 1.84, "hydrostatic_bulk_modulus_GPa": 17.6}, "structure": {"cell": {"a": 7.06, "b": 11.841, "c": 9.64}, "sites": [["Rb", "2a", 0, 0.0988, 0], ["Rb", "2a", 0, 0.6135, 0.3413], ["Ga", "4b", 0.2422, 0.2967, 0.3019], ["P", "2a", 0, 0.0563, 0.4227], ["P", "2a", 0, 0.3125, 0.6179], ["S", "2a", 0, 0.1328, 0.6222], ["S", "2a", 0, 0.3468, 0.8176], ["S", "2a", 0, 0.3587, 0.1744], ["S", "2a", 0, 0.6486, 0.6898], ["S", "2a", 0, 0.8945, 0.468], ["S", "4b", 0.242, 0.1005, 0.3171], ["S", "4b", 0.2422, 0.3718, 0.5238]], "relaxed_in": "r²SCAN+rVV10", "starting_structure": "a measured one from the Crystallography Open Database"}, "ground_state": {"method": "r²SCAN+rVV10", "program": "dft", "energy_above_hull_meV_per_atom": 0, "band_gap_eV": 2.91, "magnetic_order": "none"}, "notes_on_the_results": {"notes": ["With 2% less and more volume (steps of 0.02 in ln V), and the shape and atoms relaxed, the pressure changes by +0.38 and −0.32 GPa, which is a bulk modulus of 17.6 GPa. Each 1% of volume changes a by 0.17%, b by 0.50% and c by 0.32%.", "The r²SCAN+rVV10 gap changes by −36 meV when squeezed and by +38 meV when stretched, so dE/d ln V is 1.84 eV and dE/dP is −104.9 meV per GPa.", "The gap stays direct, so the least direct gap has nearly the same slope."]}, "run_times": {"this_property": ["r²SCAN+rVV10 relaxation in a fixed cell, 6 runs (30 atoms, 48 k-points): from 32 s (3 steps) to 56 s (6 steps) on 16 vCPUs (AMD EPYC), summing to 4.6 min.", "r²SCAN+rVV10 single point with band energies, 3 runs (30 atoms, 12 k-points, bands at 19 k-points): 16 to 19 s each on 16 vCPUs (AMD EPYC), summing to 52 s.", "Together these used 87 vCPU-minutes."]}}